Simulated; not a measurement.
{"formula": "In3AlSb4", "space_group": "I-42m", "property": "point defect", "of": {"defect": "Mn on In's site", "site": ["In", "4d", 0, 0.5, 0.25]}, "method": {"name": "r²SCAN+rVV10 supercell at one k-point, searched from several starting structures in PBEsol, corrected for its size, and set against HSE06's band edges", "program": "VASP 6.6.1, with our DFT code for the band edges and the permittivity, and pydefect 0.10.1 for the correction", "known_error": "Twenty-nine levels of Ti to Cu, nearly all in tetrahedral semiconductors, were 0.2 eV from measured ones on average, but both in gaps of over 3.5 eV were 0.8 too high; formation energies were 0.5 eV off for Schottky and Frenkel pairs, nearly all in halides, and a like calculation of neutral oxygen vacancies was 0.8 eV off."}, "notes": ["Charges from +4 to −4 were calculated, in a supercell of 48 atoms whose images lie 12.0 Å apart. There, at one mean-value k-point, away from Γ, VASP relaxed 46 defect structures with PBEsol, and then, with r²SCAN+rVV10, the best at each charge that the defect held. A relaxation stops, often at its first step in the second functional, once it is predicted to gain under 4 meV more in the first or 8 meV in the second, and that gain is counted. One that runs out of steps may have up to 50 meV left. The size correction (after Kumagai and Oba) uses a static permittivity of 15.1 to 15.2 by axis. Of two sites it is on the one that is lowest at a charge of +4, by 0.10 eV in PBEsol. Its other charges were started only there, and on another site its levels may differ.", "Only the nearest neighbours are listed, so longer bonds may be left out.", "The remaining notes are on the crystal's structure and ground state.", "Without spin–orbit coupling, a narrow gap in r²SCAN+rVV10 of a compound of Sb, Te, Hg or Tl can be too wide as well as too narrow.", "With spin–orbit coupling a gap in r²SCAN+rVV10 is usually too narrow, so it needn't be nearer the real one than the gap without."], "caution": "Some of these results are doubtful; see the notes after them.", "values": {"host_band_gap_eV": 0.83, "stable_charges": [0, -1], "further_charges_may_be_stable": true, "transition_levels": [{"charges": "0/-1", "above_valence_band_eV": 0.14, "below_conduction_band_eV": 0.69}], "formation_energy_with_fermi_level_at_valence_band_top_eV": {"0": 0.98, "-1": 1.11}, "formation_energy_with_fermi_level_in_mid_gap_eV": 0.7, "growth_for_these_energies": {"favours_the_defect": "most", "chemical_potentials_from_elements_at_0_K_eV": {"Mn": -0.33, "In": -0.25}, "in_equilibrium_with": ["solid InSb from the Materials Project", "solid MnSb from the Materials Project"]}, "unpaired_electrons": {"0": 4, "-1": 5}}, "structure": {"cell": {"a": 6.425, "c": 12.845}, "sites": [["In", "2a", 0, 0, 0], ["In", "4d", 0, 0.5, 0.25], ["Al", "2b", 0, 0, 0.5], ["Sb", "8i", 0.2395, 0.2395, 0.3792]], "relaxed_in": "r²SCAN+rVV10", "starting_structure": "a guess, made by putting other elements into another crystal's structure, and relaxing or resizing it with learned potentials"}, "ground_state": {"method": "r²SCAN+rVV10", "program": "our DFT code", "energy_above_hull_meV_per_atom": 1, "magnetic_order": "none"}, "notes_on_the_results": {"notes": ["Aligned by the mean electrostatic potential, HSE06's valence-band top lies 0.15 eV below r²SCAN+rVV10's, and its conduction-band bottom 0.10 eV above r²SCAN+rVV10's, whose gap is 0.59 eV with the supercell's settings. These values leave out spin–orbit coupling, which narrows the ground state's gap by 0.22 eV. Unless it is said below, a deep level stays put while those edges move, so its depth changes by that edge's shift.", "At a charge of 0 the hole has a wide orbital made of the band's own states, so that hole's energy is counted from the valence-band top, and moves with it from r²SCAN to HSE06.", "At a charge of 0, with four unpaired electrons and 89% of the atoms' spin on one Mn, it has 4 Sb at 2.69 Å, where In had 4 Sb at 2.81 Å. At a charge of −1, with five unpaired electrons and 95% of the atoms' spin on one Mn, it has 4 Sb at 2.70 Å, where In had 4 Sb at 2.81 Å.", "Where Mn has a partly filled d or f shell, its levels are less sure, since r²SCAN misplaces such a shell. At a charge of +2 a state with four unpaired electrons lay lowest in PBEsol, but had some of its charge in a band. So the one that was kept, with two unpaired electrons, may be an excited state, and that charge more stable than it seems.", "With the Fermi level at the valence-band top, the formation energy is 1.81 eV at a charge of +2, 1.26 eV at +1, 3.01 eV at −2, 5.06 eV at −3 and 7.27 eV at −4. By these runs those charges are never stable, and in a larger cell the defect may not keep them.", "Elemental Mn is taken as antiferromagnetic, body-centred cubic δ-Mn. That came out below α-Mn, the real form at room temperature, in the collinear magnetic orders that we calculated."]}, "run_times": {"this_property": ["Our DFT code, r²SCAN single point, 2 runs (8 atoms): 7 s (32 k-points) and 11 s (147 k-points) on 4 vCPUs (AMD EPYC).", "Our DFT code, r²SCAN single point with band energies, 3 runs (8 atoms): from 11 s (5×5×5 k-mesh, bands at 3 k-points) to 20 s (5×5×5 k-mesh, bands at 61 k-points) on 4 vCPUs, summing to 48 s.", "Our DFT code, HSE06 single point with band energies (8 atoms, 75 k-points, bands at 1 k-point): 52 s on 16 vCPUs (AMD EPYC).", "Our DFT code, r²SCAN DFPT Γ-point phonons, permittivity and Born charges with their ground state (8 atoms, 147 k-points, further k-points of its own for the field's response): 71 s on 16 vCPUs (AMD EPYC).", "pydefect, finite-size charge corrections, 48 runs: 2 to 4 s each on 4 vCPUs, summing to 1.8 min.", "Its runs, timed or not, include those on the perfect crystal, and any on an element, but not those behind its hull of competing phases."]}}